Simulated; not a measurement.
{"formula": "ScRu4ZnGa2", "space_group": "P4/mmm", "property": "orbital make-up of the electronic states", "method": {"name": "r²SCAN, with Löwdin's projections of the states", "program": "our DFT code", "known_error": "In our tests on 61 crystals, our DFT code and VASP agreed within 0.05 eV on a centre and 1 point on a share nine times in ten, but another choice of orbitals often changes a share by 10 to 60% of itself, and typically moves a centre by 0.1 eV, or by 0.3 for an early metal's d and 0.7 for a metal's p."}, "notes": ["Our DFT code projects the states on free atoms' orbitals, made orthogonal by Löwdin's method, and our own script averages over energy, so counts and shares are approximate.", "A shell's centre is the mean energy of the middle 80% of its filled states, over all its element's atoms, and its marks are the means around their 10% and 90% points. Its count includes its share of the bonds, so a formally empty shell has one too.", "In our tests against measurement (in arXiv:1505.05245 and arXiv:2007.11150), r²SCAN put the d states of Zn and Cd 1.6 to 3.2 eV too high.", "Energies are from the Fermi level, and states are counted down to −12 eV, or −17 for Sc 3d, Zn 3d, Ga 4s and Ga 4p. A shell may have gaps between its marks, so its centre is a mean and needn't be a level. Weight in a distant band can pull a mark far out, and the centre too.", "Densities of states are of both spins, and are converged to about 5%, except beside narrow peaks and in dips. Those at the Fermi level are averaged over about 0.1 eV, so beside a steep edge they take in its tail.", "The rest of the states lies in shells that aren't named, such as most elements' outer s, or in no orbital, as between the atoms. Most metals' empty p shells aren't projected on, so their neighbours' counts and shares take in part of that weight.", "The d shell of Sc is wide enough to take in part of the neighbours' states, so its weight in the filled states and at the Fermi level can be too high."], "caution": "The crystal's structure or ground state is in some doubt; see the notes after the results.", "structure": {"cell": {"a": 4.309, "c": 6.103}, "sites": [["Sc", "1a", 0, 0, 0], ["Ru", "4i", 0, 0.5, 0.2653], ["Zn", "1d", 0.5, 0.5, 0.5], ["Ga", "1b", 0, 0, 0.5], ["Ga", "1c", 0.5, 0.5, 0]], "relaxed_in": "r²SCAN", "starting_structure": "a calculated one from the Open Quantum Materials Database"}, "values": {"filled_shells": {"Sc 3d": {"electrons_per_atom": 1.8, "centre_eV": -2.13, "lower_mark_eV": -5.2, "upper_mark_eV": -0.5}, "Ru 4d": {"electrons_per_atom": 7.5, "centre_eV": -1.96, "lower_mark_eV": -4.3, "upper_mark_eV": -0.4}, "Zn 3d": {"electrons_per_atom": 9.9, "centre_eV": -7.05, "lower_mark_eV": -7.3, "upper_mark_eV": -6.2}, "Ga 4s": {"electrons_per_atom": 1.1, "centre_eV": -7.02, "lower_mark_eV": -8.4, "upper_mark_eV": -2.7}, "Ga 4p": {"electrons_per_atom": 2.3, "centre_eV": -3.25, "lower_mark_eV": -5.9, "upper_mark_eV": -0.9}}, "states_at_the_fermi_level_per_eV_per_atom": 0.77, "mean_states_per_eV_per_atom_in_ranges_from_the_fermi_level": {"−1.5 to 0 eV": 1.2, "−0.3 to 0 eV": 1.02, "0 to 0.3 eV": 0.66, "0 to 1.5 eV": 0.37}, "shares_at_the_fermi_level_percent": {"Ru 4d": 80, "Ga 4p": 7, "Sc 3d": 5, "Ga 4s": 2, "Zn 3d": 1, "the rest": 6}, "states_at_the_fermi_level_per_eV_per_atom_of_its_element": {"Sc 3d": 0.29, "Ru 4d": 1.23, "Zn 3d": 0.058, "Ga 4s": 0.048, "Ga 4p": 0.2}}, "ground_state": {"method": "r²SCAN", "program": "our DFT code", "energy_above_hull_meV_per_atom": 69, "magnetic_order": "ferromagnetic"}, "notes_on_the_results": {"notes": ["Within 1.5 eV of the Fermi level the density of states, per eV and atom and averaged over about 0.1 eV, is highest (1.43) at −1.05 eV. Within 1.5 eV of the Fermi level it is lowest (0.16) at +1.30 eV.", "The remaining notes are on the crystal's structure and ground state.", "DFT often gives a metal weak moments that the real one lacks, so this one's may not be real.", "The ground state leaves out spin–orbit coupling, which is strong on Ru, and can change or remove the moments, and with them the order and any gap."]}, "run_times": {"this_property": ["Our DFT code, r²SCAN single point with density of states (8 atoms, 384 k-points, 2,475-point k-mesh for the density of states, spin-polarised): 36 s on 16 vCPUs (Intel Xeon)."]}}